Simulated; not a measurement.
{"material": "Rh(001) on OsO₂(110) (rutile structure)", "family": "metal films on metallic oxides", "design": {"metal": "Rh(001)", "substrate": "OsO2(110)"}, "interface": "Rh(001) on OsO₂(110) (rutile structure)", "metal_structure": "fcc", "model": "A clean film on a clean face, at 0 K. It is strained to a common cell with at least six of its atoms to a layer, and never to a smaller one or a multiple of that, even where the two lattices match, so it usually meets the face at many different sites. The work of adhesion is the work to part them, or twice the metal's surface energy if that is less. The contact angle follows from it by the Young–Dupré equation.", "method": "r²SCAN+rVV10 with PAW at 450 eV, in the DFT code. The learned potential PET-MAD searched for the face's reconstruction and the film's placing, and DFT relaxed the lowest that it found, with the ceramic's lower half held and the film's outer layers rigid. There is no dipole correction. Each material's crystal and surface energy, and an insulator's band edges, were calculated once beforehand, and aren't among this design's timed runs.", "check_against_measurements": {"summary": "No measurement of wetting was found for these crystals, so the values are unchecked. On insulating oxides and halides, the same method's changes were 0.73 J/m² off, against 0.84 for predicting none.", "properties": {}}, "caution": "Some of these results are doubtful; see the notes after them.", "work_of_adhesion_J_per_m2": 2.7, "work_to_part_J_per_m2": 2.7, "work_to_part_before_sides_relax_J_per_m2": 3.63, "work_to_part_by_PET_MAD_J_per_m2": 1.9, "given_back_as_sides_relax_J_per_m2": {"film": 0.28, "ceramic": 0.64}, "contact_angle_degrees": 97, "metal_surface_energy_J_per_m2": 3.08, "ceramic_surface_energy_mean_of_both_faces_J_per_m2": 2.04, "first_layer_above_highest_ceramic_atom_angstrom": 1.5, "first_layer_to_nearest_ceramic_atom": {"Rh–O": {"least_angstrom": 1.93, "mean_angstrom": 2.3, "film_atoms": 14, "film_atoms_near_the_least": 9, "near_means_within_angstrom": 0.35}, "Rh–Os": {"least_angstrom": 2.43, "mean_angstrom": 2.92, "film_atoms": 14, "film_atoms_near_the_least": 7, "near_means_within_angstrom": 0.35}}, "in_the_top_angstrom_of_a_cell_of_the_bare_face": "1 O", "area_angstrom2": 100.5, "film_principal_strains": [0.064, -0.0601], "angle_as_laid_between_film_shortest_in_plane_bond_and_face_shortest_repeat_degrees": 28.3, "k_mesh": [3, 2, 1], "crystals": ["OsO₂ is indexed in P42/mnm, with a = 4.453 Å, c = 3.190 Å, as DFT relaxed it. It started from the Crystallography Open Database's entry 9007542, which PET-MAD relaxed first."], "structure_relaxed_by_PET_MAD": {"cell_angstrom": [[-6.298, -6.381, 0.0], [6.298, -9.571, 0.0], [0.0, 0.0, 26.902]], "elements": ["O", "O", "O", "O", "O", "Os", "Os", "Os", "Os", "Os", "Os", "Os", "Os", "Os", "Os", "O", "O", "O", "O", "O", "O", "O", "O", "O", "O", "O", "O", "O", "O", "O", "O", "O", "O", "O", "O", "Os", "Os", "Os", "Os", "Os", "Os", "Os", "Os", "Os", "Os", "O", "O", "O", "O", "O", "O", "O", "O", "O", "O", "O", "O", "O", "O", "O", "O", "O", "O", "O", "O", "Os", "Os", "Os", "Os", "Os", "Os", "Os", "Os", "Os", "Os", "O", "O", "O", "O", "O", "O", "O", "O", "O", "O", "O", "O", "O", "O", "O", "Rh", "Rh", "Rh", "Rh", "Rh", "Rh", "Rh", "Rh", "Rh", "Rh", "Rh", "Rh", "Rh", "Rh", "Rh", "Rh", "Rh", "Rh", "Rh", "Rh", "Rh", "Rh", "Rh", "Rh", "Rh", "Rh", "Rh", "Rh", "Rh", "Rh", "Rh", "Rh", "Rh", "Rh", "Rh", "Rh", "Rh", "Rh", "Rh", "Rh", "Rh", "Rh", "Rh", "Rh", "Rh", "Rh", "Rh", "Rh", "Rh", "Rh", "Rh", "Rh", "Rh", "Rh", "Rh", "Rh"], "positions_angstrom": [[3.146, -6.38, 5.5], [-3.152, -9.57, 5.5], [-3.152, -6.38, 5.5], [3.146, -12.76, 5.5], [3.146, -9.57, 5.5], [-0.003, -12.76, 6.724], [-0.003, -9.57, 6.724], [-0.003, -6.379, 6.724], [-0.003, -3.189, 6.724], [6.294, -9.57, 6.724], [3.145, -4.784, 6.574], [-3.152, -7.974, 6.574], [-3.152, -4.784, 6.574], [3.145, -11.165, 6.574], [3.145, -7.974, 6.574], [1.191, -4.784, 6.613], [-5.106, -7.975, 6.613], [1.191, -14.355, 6.613], [1.191, -11.165, 6.613], [1.191, -7.975, 6.613], [-1.198, -11.165, 6.614], [-1.198, -7.975, 6.614], [-1.198, -4.784, 6.614], [-1.198, -1.594, 6.614], [5.1, -7.975, 6.614], [3.147, -6.38, 7.866], [-3.151, -9.57, 7.866], [-3.151, -6.38, 7.866], [3.147, -12.76, 7.866], [3.147, -9.57, 7.866], [-0.0, -12.761, 8.607], [-0.0, -9.571, 8.607], [-0.0, -6.38, 8.607], [-0.0, -3.19, 8.607], [6.297, -9.571, 8.607], [3.149, -6.381, 9.802], [-3.149, -9.571, 9.802], [-3.149, -6.381, 9.802], [-3.149, -3.19, 9.802], [3.149, -9.571, 9.802], [-0.0, -11.166, 9.802], [-0.0, -7.976, 9.802], [-0.0, -4.786, 9.802], [-0.0, -1.595, 9.802], [0.0, -14.357, 9.802], [-1.941, -11.166, 9.802], [-1.941, -7.976, 9.802], [-1.941, -4.786, 9.802], [4.356, -11.166, 9.802], [4.356, -7.976, 9.802], [1.941, -4.786, 9.802], [-4.356, -7.976, 9.802], [-4.356, -4.786, 9.802], [1.941, -11.166, 9.802], [1.941, -7.976, 9.802], [0.006, -12.754, 11.057], [0.01, -9.572, 11.095], [-0.002, -6.373, 11.08], [0.003, -3.199, 11.052], [6.302, -9.564, 11.05], [3.111, -6.378, 11.709], [-3.144, -9.576, 11.724], [-3.16, -6.371, 11.726], [3.149, -12.766, 11.714], [3.13, -9.578, 11.719], [-0.016, -12.771, 13.098], [-0.049, -9.555, 13.148], [0.009, -6.391, 13.155], [-0.03, -3.184, 13.082], [6.28, -9.579, 13.072], [3.14, -4.794, 12.914], [-3.166, -7.972, 12.91], [-3.17, -4.782, 12.923], [3.159, -11.171, 12.908], [3.139, -7.976, 12.898], [1.193, -4.761, 13.082], [-5.105, -7.984, 12.926], [1.188, -14.343, 12.954], [1.208, -11.159, 13.141], [1.201, -7.98, 13.002], [-1.219, -11.192, 12.965], [-1.23, -7.953, 12.974], [-1.219, -4.805, 13.091], [-1.216, -1.601, 12.876], [5.08, -7.971, 12.93], [3.154, -6.395, 14.034], [-3.044, -9.582, 14.11], [-3.351, -6.369, 14.127], [3.149, -12.753, 14.041], [3.261, -9.575, 14.129], [-2.457, -22.727, 15.863], [-1.193, -20.353, 15.81], [0.059, -18.199, 15.388], [-5.076, -22.16, 15.469], [-0.044, -23.702, 15.488], [1.116, -21.43, 15.684], [-3.869, -25.224, 15.899], [0.657, -27.276, 15.286], [2.179, -25.091, 15.788], [3.524, -22.551, 15.924], [-1.432, -25.91, 15.525], [-3.449, -19.076, 15.949], [4.879, -25.66, 15.453], [-0.312, -29.648, 15.498], [-4.251, -23.412, 17.682], [-2.922, -20.928, 17.66], [-1.518, -18.33, 17.532], [-0.172, -15.88, 17.66], [-1.98, -24.554, 17.668], [-0.648, -22.1, 17.619], [0.675, -19.588, 17.608], [-0.934, -27.963, 17.424], [0.293, -25.624, 17.506], [1.609, -23.208, 17.591], [2.975, -20.7, 17.64], [1.114, -29.401, 17.647], [2.509, -26.824, 17.686], [3.862, -24.39, 17.671], [-2.442, -22.736, 19.508], [-1.093, -20.23, 19.508], [0.257, -17.723, 19.508], [-4.691, -21.597, 19.508], [-0.193, -23.876, 19.508], [1.157, -21.369, 19.508], [-3.792, -25.243, 19.508], [0.707, -27.522, 19.508], [2.056, -25.015, 19.508], [3.406, -22.508, 19.508], [-1.542, -26.382, 19.508], [-3.342, -19.09, 19.508], [4.306, -26.155, 19.508], [-0.643, -30.028, 19.508], [-4.241, -23.42, 21.402], [-2.892, -20.913, 21.402], [-1.542, -18.407, 21.402], [-0.193, -15.9, 21.402], [-1.992, -24.559, 21.402], [-0.643, -22.053, 21.402], [0.707, -19.546, 21.402], [-1.092, -28.206, 21.402], [0.257, -25.699, 21.402], [1.606, -23.192, 21.402], [2.956, -20.685, 21.402], [1.157, -29.345, 21.402], [2.506, -26.838, 21.402], [3.856, -24.332, 21.402]]}, "structure_relaxed_by_DFT": {"cell_angstrom": [[-6.298, -6.381, 0.0], [6.298, -9.571, 0.0], [0.0, 0.0, 26.902]], "elements": ["O", "O", "O", "O", "O", "Os", "Os", "Os", "Os", "Os", "Os", "Os", "Os", "Os", "Os", "O", "O", "O", "O", "O", "O", "O", "O", "O", "O", "O", "O", "O", "O", "O", "O", "O", "O", "O", "O", "Os", "Os", "Os", "Os", "Os", "Os", "Os", "Os", "Os", "Os", "O", "O", "O", "O", "O", "O", "O", "O", "O", "O", "O", "O", "O", "O", "O", "O", "O", "O", "O", "O", "Os", "Os", "Os", "Os", "Os", "Os", "Os", "Os", "Os", "Os", "O", "O", "O", "O", "O", "O", "O", "O", "O", "O", "O", "O", "O", "O", "O", "Rh", "Rh", "Rh", "Rh", "Rh", "Rh", "Rh", "Rh", "Rh", "Rh", "Rh", "Rh", "Rh", "Rh", "Rh", "Rh", "Rh", "Rh", "Rh", "Rh", "Rh", "Rh", "Rh", "Rh", "Rh", "Rh", "Rh", "Rh", "Rh", "Rh", "Rh", "Rh", "Rh", "Rh", "Rh", "Rh", "Rh", "Rh", "Rh", "Rh", "Rh", "Rh", "Rh", "Rh", "Rh", "Rh", "Rh", "Rh", "Rh", "Rh", "Rh", "Rh", "Rh", "Rh", "Rh", "Rh"], "positions_angstrom": [[3.146, -6.38, 5.5], [-3.152, -9.57, 5.5], [-3.152, -6.38, 5.5], [3.146, -12.76, 5.5], [3.146, -9.57, 5.5], [-0.003, -12.76, 6.724], [-0.003, -9.57, 6.724], [-0.003, -6.379, 6.724], [-0.003, -3.189, 6.724], [6.294, -9.57, 6.724], [3.145, -4.784, 6.574], [-3.152, -7.974, 6.574], [-3.152, -4.784, 6.574], [3.145, -11.165, 6.574], [3.145, -7.974, 6.574], [1.191, -4.784, 6.613], [-5.106, -7.975, 6.613], [1.191, -14.355, 6.613], [1.191, -11.165, 6.613], [1.191, -7.975, 6.613], [-1.198, -11.165, 6.614], [-1.198, -7.975, 6.614], [-1.198, -4.784, 6.614], [-1.198, -1.594, 6.614], [5.1, -7.975, 6.614], [3.147, -6.38, 7.866], [-3.151, -9.57, 7.866], [-3.151, -6.38, 7.866], [3.147, -12.76, 7.866], [3.147, -9.57, 7.866], [-0.0, -12.761, 8.607], [-0.0, -9.571, 8.607], [-0.0, -6.38, 8.607], [-0.0, -3.19, 8.607], [6.297, -9.571, 8.607], [3.149, -6.381, 9.802], [-3.149, -9.571, 9.802], [-3.149, -6.381, 9.802], [-3.149, -3.19, 9.802], [3.149, -9.571, 9.802], [0.0, -11.166, 9.802], [0.0, -7.976, 9.802], [0.0, -4.786, 9.802], [0.0, -1.595, 9.802], [0.0, -14.357, 9.802], [-1.941, -11.166, 9.802], [-1.941, -7.976, 9.802], [-1.941, -4.786, 9.802], [4.356, -11.166, 9.802], [4.356, -7.976, 9.802], [1.941, -4.786, 9.802], [-4.356, -7.976, 9.802], [-4.356, -4.786, 9.802], [1.941, -11.166, 9.802], [1.941, -7.976, 9.802], [-0.004, -12.763, 11.018], [0.008, -9.572, 11.06], [-0.003, -6.375, 11.061], [0.002, -3.197, 11.057], [6.302, -9.574, 11.027], [3.103, -6.364, 11.688], [-3.148, -9.566, 11.71], [-3.156, -6.379, 11.707], [3.176, -12.75, 11.697], [3.146, -9.584, 11.702], [-0.004, -12.754, 13.057], [-0.032, -9.536, 13.148], [0.017, -6.416, 13.218], [-0.008, -3.177, 13.144], [6.308, -9.56, 13.06], [3.144, -4.786, 12.885], [-3.165, -7.97, 12.892], [-3.144, -4.776, 12.878], [3.199, -11.16, 12.896], [3.148, -7.969, 12.849], [1.203, -4.766, 13.132], [-5.09, -7.981, 12.952], [1.217, -14.329, 12.874], [1.23, -11.15, 13.076], [1.222, -7.979, 12.979], [-1.206, -11.177, 12.938], [-1.231, -7.97, 12.936], [-1.21, -4.824, 13.133], [-1.189, -1.593, 12.913], [5.085, -7.956, 12.838], [3.152, -6.389, 13.99], [-3.04, -9.594, 14.073], [-3.34, -6.34, 14.074], [3.203, -12.764, 14.007], [3.304, -9.545, 14.089], [-2.462, -22.719, 15.791], [-1.139, -20.254, 15.651], [0.047, -17.984, 15.497], [-5.064, -21.972, 15.44], [-0.138, -23.829, 15.522], [1.094, -21.53, 15.557], [-3.868, -25.211, 15.838], [0.851, -26.981, 15.174], [2.244, -24.97, 15.752], [3.58, -22.57, 15.858], [-1.504, -26.18, 15.571], [-3.568, -19.125, 15.874], [4.975, -25.355, 15.359], [-0.201, -29.394, 15.374], [-4.243, -23.426, 17.601], [-2.891, -20.909, 17.593], [-1.56, -18.417, 17.514], [-0.189, -15.935, 17.63], [-1.961, -24.546, 17.574], [-0.634, -22.074, 17.542], [0.674, -19.618, 17.524], [-0.965, -28.056, 17.485], [0.297, -25.709, 17.48], [1.628, -23.192, 17.553], [2.973, -20.701, 17.559], [1.089, -29.507, 17.601], [2.541, -26.822, 17.587], [3.863, -24.388, 17.651], [-2.435, -22.75, 19.442], [-1.085, -20.244, 19.442], [0.264, -17.737, 19.442], [-4.684, -21.611, 19.442], [-0.186, -23.89, 19.442], [1.164, -21.383, 19.442], [-3.784, -25.257, 19.442], [0.714, -27.536, 19.442], [2.064, -25.029, 19.442], [3.413, -22.523, 19.442], [-1.535, -26.397, 19.442], [-3.334, -19.104, 19.442], [4.313, -26.169, 19.442], [-0.635, -30.043, 19.442], [-4.234, -23.434, 21.336], [-2.885, -20.928, 21.336], [-1.535, -18.421, 21.336], [-0.186, -15.914, 21.336], [-1.985, -24.574, 21.336], [-0.635, -22.067, 21.336], [0.714, -19.56, 21.336], [-1.085, -28.22, 21.336], [0.264, -25.713, 21.336], [1.614, -23.206, 21.336], [2.963, -20.7, 21.336], [1.164, -29.359, 21.336], [2.514, -26.852, 21.336], [3.863, -24.346, 21.336]]}, "notes_on_the_results": {"known_limit": "There is no Hubbard U, and no spin unless the metal is a magnet, so the oxide's metal ions at the cut face may be poorly described. "}, "run_times": ["search of a film's placings with PET-MAD (146 atoms): 189 s on 16 vCPUs (AMD EPYC).", "r²SCAN+rVV10 relaxation of a slab, 5 runs (56 to 146 atoms): 42 to 677 s each on 16 vCPUs (AMD EPYC)."]}